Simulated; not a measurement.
{"formula": "V3Zn", "space_group": "Cmmm", "property": "altermagnetism and spin splitting", "method": {"name": "r²SCAN", "program": "dft", "known_error": "Its classing of a given order agreed with a second analysis for all 137 antiferromagnets in our tests, so it is as sure as the calculated order and structure."}, "caution": "The crystal's structure or ground state is in some doubt; see the notes after the results.", "structure": {"cell": {"a": 3.118, "b": 3.973, "c": 8.647}, "sites": [["V", "2a", 0, 0, 0], ["V", "4l", 0, 0.5, 0.2466], ["Zn", "2d", 0, 0, 0.5]], "relaxed_in": "r²SCAN", "starting_structure": "a calculated one from the Alexandria database"}, "values": {"is_altermagnet": false, "largest_spin_moment_within_a_sphere_μB": 0.56}, "ground_state": {"method": "r²SCAN", "program": "dft", "energy_above_hull_meV_per_atom": 8, "magnetic_order": "antiferromagnetic", "kind_of_order_is_decided_in_this_method": false}, "notes_on_the_results": {"notes": ["In the calculated order, spins are opposed in all of the V2–V2 pairs at 2.53 Å and in none at 3.12 Å. An element's sites are numbered as they come in the structure. The real crystal's pattern can be another.", "It isn't an altermagnet, since a translation takes one spin's atoms to the other's, which makes the two spins' bands the same at every k-point. None of the orders that were searched is one.", "The remaining notes are on the crystal's structure and ground state.", "The magnetic order is undecided, since the lowest states are too close to rank with confidence. DFT often gives a metal weak moments that the real one lacks, so this one's may not be real."]}}